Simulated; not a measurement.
{"formula": "Sr2CoWO6", "space_group": "P-1", "property": "surface energy and band edges", "of": {"face": "(1 -1 0)", "termination": "half a plane of Co, with SrO2 at 1.09 Å beneath it as cut"}, "method": {"name": "r²SCAN+U (U = 2.3 eV on Co and 3 eV on W) on a slab", "program": "dft", "known_error": "Magnets with a gap are untested, and on ten faces of other crystals ionisation energies were on average 0.8 eV too low in r²SCAN and 0.4 eV off in HSE06, and up to 1.7 and 1.1 too low. No slab in those tests had a U."}, "notes": ["The slab was started in the crystal's magnetic order, and no other was tried at the face.", "The band edges are the crystal's own, and leave out the face's states in the gap.", "The moments are sizes, for each element's outermost atoms, however deep those lie. Each is within a sphere whose radius is about 0.4 of its atom's shortest bond, so a change in that bond at the face changes the value by that alone.", "The cut leaves half of one plane on each side, and a face that ends in a whole plane can have very different values.", "The cut breaks 22.0 Sr–O (2.63 to 3.13 Å) and 11.0 Co–O (2.08 to 2.09 Å) bonds per nm², for the two new faces together.", "The slab is bare and stoichiometric. A learned potential (PET-OMat) chose its cut and starting positions, from which r²SCAN+U relaxed it, with its middle held. A reconstruction may have been missed.", "The values leave out spin–orbit coupling.", "The remaining notes are on the crystal's structure and ground state.", "The crystal's structure is within 0.1 Å of space group C2/m.", "In our tests on oxides, the gap in r²SCAN with a U missed measured ones by 0.5 eV on average, and was about as often too wide as too narrow.", "r²SCAN+U can choose the wrong magnetic order, or give one to a crystal that really has none.", "With a U, an order of the d orbitals can distort a crystal far more than it really does."], "caution": "Some of these results are doubtful; see the notes after them.", "structure": {"cell": {"a": 5.595, "b": 5.601, "c": 5.607, "alpha": 119.5, "beta": 90.37, "gamma": 119.93}, "sites": [["Sr", "2i", 0.2517, 0.4986, 0.7463], ["Co", "1a", 0, 0, 0], ["W", "1f", 0.5, 0, 0.5], ["O", "2i", 0.2243, 0.9924, 0.7031], ["O", "2i", 0.2674, 0.9499, 0.2039], ["O", "2i", 0.2888, 0.5213, 0.2874]], "relaxed_in": "r²SCAN+U (U = 2.3 eV on Co and 3 eV on W)", "starting_structure": "a calculated one from the Materials Project", "slab": {"atoms": 100, "thickness_A": 22.9, "surface_cell": {"a": 5.6, "b": 9.72, "gamma": 89.9}}}, "values": {"surface_energy_J_per_m2": 1.18, "ionisation_energy_eV": 4.54, "electron_affinity_eV": 2.0, "gap_at_face_eV": 2.27, "empty_surface_states_below_conduction_bottom_eV": 0.26, "tensile_surface_stress_averaged_over_directions_N_per_m": -1.0, "outer_atoms_move_out_from_slab_middle_A": {"Co": -0.56}, "moment_within_spheres_of_topmost_atoms_μB": {"Co": 2.34}, "their_moment_within_spheres_in_the_crystal_μB": {"Co": 2.62}}, "ground_state": {"method": "r²SCAN+U", "program": "dft", "energy_above_hull_meV_per_atom": 0, "magnetic_order": "antiferromagnetic"}, "notes_on_the_results": {"notes": ["A calculation of the band edges in HSE06 failed.", "In the slab's middle, the orbitals that have a U started from the crystal's own filling. Near its faces they went on from a thinner slab's, which had started from that too. The free atoms were slightly shaken. Some or all of the outer Co ions ended in another filling than the crystal's. The outer ions' other fillings weren't searched, and one may lie lower.", "The remaining notes are on the crystal's structure and ground state.", "The crystal's relaxation began in space group I4/m with 10 atoms in the primitive cell, and didn't keep that symmetry."]}, "run_times": {"this_property": ["The learned potential PET-OMat, first guess at the structure, which DFT may not use (20 atoms): 7 s on 4 vCPUs (Intel Xeon).", "The learned potential PET-OMat, screening and relaxations of candidate slabs, 4 runs (at most 96 atoms): from 92 s (1 face) to 6.2 min (12 faces) on 16 vCPUs, summing to 13 min.", "r²SCAN+U relaxation in a fixed cell, 9 runs (spin-polarised): from 50 s (20 atoms, 72 k-points, 5 steps) to 8.9 min (120 atoms, 6 k-points, cell with vacuum, 8 steps) on 16 vCPUs (AMD EPYC), summing to 43 min.", "r²SCAN+U single point, 12 runs (spin-polarised): from 19 s (20 atoms, 72 k-points) to 7.0 min (120 atoms, 12 k-points, cell with vacuum) on 16 vCPUs (AMD EPYC), summing to 29 min.", "r²SCAN+U single point with band energies, 4 runs (spin-polarised): from 15 s (20 atoms, 32 k-points, bands at 1 k-point) to 12 min (120 atoms, 12 k-points, bands at 22 k-points, cell with vacuum) on 16 vCPUs (AMD EPYC), summing to 29 min.", "HSE06 single point (20 atoms, 32 k-points, spin-polarised): 1.7 min on 16 vCPUs (AMD EPYC).", "HSE06 single point, with its SCF unconverged, 4 runs (80 atoms, spin-polarised, cell with vacuum): from 11 min (6 k-points) to 23 min (3 k-points) on 32 vCPUs (AMD EPYC), summing to 63 min.", "HSE06 single point, unfinished (60 atoms, 6 k-points, spin-polarised, cell with vacuum): 6.7 h on 16 vCPUs (AMD EPYC).", "Together these used 172 vCPU-hours.", "These runs were for 3 cuts of its faces together."]}}